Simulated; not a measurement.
{"formula": "Rb2AcTa2O7", "space_group": "I4/mmm", "property": "relaxed structure and formation energy", "method": {"name": "r²SCAN", "program": "dft", "known_error": "On oxides and halides in our tests, it missed measured formation enthalpies by 0.07 eV per atom and volumes by 1% on average."}, "notes": ["A learned potential took the relaxation's first steps, and DFT finished it. No distortion of lower symmetry was looked for, except any that an order of spins or orbitals brings, so the crystal may be unstable against one.", "The values with spin–orbit coupling rest on a further run, with no atom moved. All the others leave it out.", "The hull is built from a list of measured and predicted phases of these elements, in the same method. Most of those were relaxed by a learned potential and then loosely by DFT, which in a few left the potential's cell as it was.", "In our tests the cohesive energies of 22 transition metals missed by 0.4 eV per atom on average, and a compound carries its elements' errors in proportion.", "The states at the Fermi level are averaged over about 0.1 eV.", "A label such as O1 counts that element's sites, in the structure's order.", "The formation energy is relative to bcc Rb, fcc Ac, bcc Ta and O₂ molecules.", "Our list of phases has no other structure of this formula, so none was compared.", "Actinium has no stable isotope, so this crystal is radioactive."], "structure": {"cell": {"a": 4.053, "c": 22.516}, "sites": [["Rb", "4e", 0, 0, 0.1922], ["Ac", "2a", 0, 0, 0], ["Ta", "4e", 0, 0, 0.4054], ["O", "2b", 0, 0, 0.5], ["O", "4e", 0, 0, 0.3234], ["O", "8g", 0, 0.5, 0.0822]], "relaxed_in": "r²SCAN", "before_relaxation": {"source": "a calculated one from the Alexandria database", "space_group": "I4/mmm", "cell": {"a": 4.086, "c": 22.824}, "sites": [["Rb", "4e", 0, 0, 0.1917], ["Ac", "2a", 0, 0, 0], ["Ta", "4e", 0, 0, 0.4065], ["O", "2b", 0, 0, 0.5], ["O", "4e", 0, 0, 0.3246], ["O", "8g", 0, 0.5, 0.0812]]}}, "values": {"formation_energy_eV_per_atom": -2.994, "energy_above_hull_meV_per_atom": 0, "cohesive_energy_eV_per_atom": 6.4, "band_gap_eV": 0.0, "states_at_fermi_level_per_eV_per_atom": 0.09, "unenhanced_sommerfeld_coefficient_mJ_per_K2_per_mol_of_atoms": 0.21, "density_g_per_cm3": 7.83, "volume_Å3_per_atom": 15.41, "magnetic_order": "none", "formation_energy_with_spin_orbit_eV_per_atom": -2.99, "band_gap_with_spin_orbit_eV": 0.0, "states_at_fermi_level_with_spin_orbit_per_eV_per_atom": 0.09, "dimensions_of_bonding": 3, "is_polar": false, "nearest_neighbours_Å": {"Ta–O": 1.85, "Ac–O": 2.74, "Rb–O": 2.89}, "neighbours": {"Rb": "9 O (4 at 2.89, 1 at 2.95 and 4 at 3.20 Å)", "Ac": "12 O (8 at 2.74 and 4 at 2.87 Å) [AcO₁₂ cuboctahedron]", "Ta": "6 O (1 at 1.85, 4 at 2.05 and 1 at 2.13 Å) [TaO₆ octahedron, uneven bonds, angles 82 to 98°]", "O1": "2 Ta at 2.13 Å (180° apart) and 4 Ac at 2.87 Å", "O2": "1 Ta at 1.85 Å and 5 Rb (4 at 2.89 and 1 at 2.95 Å)", "O3": "2 Ta at 2.05 Å (164° apart), 2 Ac at 2.74 Å and 2 Rb at 3.20 Å"}, "shortest_distances_of_other_pairs_Å": {"Ac–Ta": 3.57, "Rb–Ta": 3.61, "Rb–Rb": 3.87}, "lowest_mixture_of_other_formulas": [{"formula": "AcTaO4", "space_group": "Cmc2_1", "share_of_atoms": 0.5, "formation_energy_eV_per_atom": -3.532, "structure_is_by_analogy": true}, {"formula": "Rb3TaO4", "space_group": "Pnma", "share_of_atoms": 0.373, "formation_energy_eV_per_atom": -2.416, "structure_is_from": "Alexandria"}, {"formula": "Rb8Ta6O19", "space_group": "I4/m", "share_of_atoms": 0.11, "formation_energy_eV_per_atom": -2.759, "structure_is_from": "the Materials Project"}, {"formula": "Ta", "space_group": "P-42_1m", "share_of_atoms": 0.017, "formation_energy_eV_per_atom": -0.01, "lies_below_the_elements_reference": true, "structure_is_from": "the Materials Project"}], "energy_above_that_mixture_meV_per_atom": -22}, "notes_on_the_results": {"notes": ["Through its 12 O, Ac shares faces with 4 Ac and 8 Ta, and corners with 4 Ac. Through its 6 O, Ta shares faces with 4 Ac, and corners with 5 Ta (Ta–O–Ta 164 to 180°). That count leaves out Rb.", "The relaxed crystal is itself among the listed phases, one from Alexandria.", "No lower state came from starting with parallel or opposed spins.", "Its Fermi level lies about 1.4 eV above a gap of about 3.1 eV, with 1 electron between them for every 12 atoms."]}, "run_times": {"relaxation_and_ground_state": ["The learned potential PET-MAD, first guess at the structure, which DFT may not use (12 atoms): 13 s on 4 vCPUs (AMD EPYC).", "r²SCAN single point, 9 runs: from 10 s (12 atoms, 100 k-points, light settings) to 72 s (24 atoms, 50 k-points, spin-polarised, light settings) on 4 vCPUs (Intel Xeon), summing to 4.6 min.", "r²SCAN single point, 3 runs (24 atoms, spin-polarised, light settings): from 34 s (100 k-points) to 50 s (64 k-points) on 16 vCPUs (Intel Xeon), summing to 2.2 min.", "r²SCAN relaxation (12 atoms, 243 k-points, 7 steps): 35 s on 16 vCPUs (Intel Xeon).", "r²SCAN single point with band energies (12 atoms, 256 k-points, bands at 106 k-points): 13 s on 16 vCPUs (Intel Xeon).", "r²SCAN single point with density of states (12 atoms, 147 k-points, 1,176-point k-mesh for the density of states): 8 s on 16 vCPUs (Intel Xeon).", "r²SCAN+SOC single point with density of states (12 atoms, 147 k-points, 1,176-point k-mesh for the density of states): 1.7 min on 16 vCPUs (Intel Xeon).", "Together these used 96 vCPU-minutes."]}}